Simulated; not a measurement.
{"formula": "Sc5FeZn4", "space_group": "P4/mmm", "property": "altermagnetism and spin splitting", "method": {"name": "r²SCAN", "program": "dft", "known_error": "Its classing of a given order agreed with a second analysis for all 137 antiferromagnets in our tests, so it is as sure as the calculated order and structure."}, "notes": ["The remaining notes are on the crystal's structure and ground state.", "r²SCAN puts the magnetic metals Cr, Fe and Co too low in energy beside many of their compounds, so one that has been made can seem unstable, most of all where that element is among its competing phases.", "r²SCAN can give a metal moments that are too large, or that the real one lacks, and can choose the wrong order."], "structure": {"cell": {"a": 3.3, "c": 16.634}, "sites": [["Sc", "1a", 0, 0, 0], ["Sc", "2g", 0, 0, 0.202], ["Sc", "2g", 0, 0, 0.4075], ["Fe", "1d", 0.5, 0.5, 0.5], ["Zn", "2h", 0.5, 0.5, 0.1007], ["Zn", "2h", 0.5, 0.5, 0.3041]], "relaxed_in": "r²SCAN", "starting_structure": "a calculated one from the Alexandria database"}, "values": {"is_altermagnet": false, "largest_spin_moment_within_a_sphere_μB": 2.4}, "ground_state": {"method": "r²SCAN", "program": "dft", "energy_above_hull_meV_per_atom": 41, "magnetic_order": "antiferromagnetic"}, "notes_on_the_results": {"notes": ["In the calculated order, spins are parallel out to 16.50 Å, and opposed in all of the Fe–Fe pairs at 16.63 Å and in none at 16.83 Å. The real crystal's pattern can be another.", "It isn't an altermagnet, since a translation takes one spin's atoms to the other's, which makes the two spins' bands the same at every k-point. None of the orders that were searched is one."]}}